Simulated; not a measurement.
{"formula": "K2LiZn3F12", "space_group": "R-3m", "property": "band gap", "method": {"name": "HSE06, without phonons or spin–orbit coupling", "program": "dft", "known_error": "In our tests HSE06 and r²SCAN disagreed on which magnets are half-metals, as on Co₂MnSi and Co₂FeSi, and we have no test of one spin's gap against measurement."}, "notes": ["HSE06 exaggerates a metal's splitting of the spins, and can make a half-metal of one that really has no such gap, or no moments.", "The calculation keeps the crystal's symmetry, so it could miss a gap that needs orbitals or charges to order, or atoms to pair.", "The remaining notes are on the crystal's structure and ground state.", "Without a U, r²SCAN can turn an insulating oxide or halide with moments into a metal.", "r²SCAN can give a metal moments that are too large, or that the real one lacks, and can choose the wrong order."], "values": {"band_gap_eV": 0.0, "gap_of_one_spin_eV": 8.19, "sizes_of_the_largest_moments_within_atomic_spheres_μB": {"Zn": 0.31, "F": 0.24}}, "structure": {"cell": {"a": 7.278, "c": 16.636}, "sites": [["K", "6c", 0, 0, 0.3623], ["Li", "3a", 0, 0, 0], ["Zn", "9d", 0.5, 0, 0.5], ["F", "18h", 0.1313, 0.8687, 0.1901], ["F", "18h", 0.1372, 0.8628, 0.9422]], "relaxed_in": "r²SCAN", "starting_structure": "a calculated one from the Alexandria database"}, "ground_state": {"method": "r²SCAN", "program": "dft", "energy_above_hull_meV_per_atom": 57, "band_gap_eV": 0.0, "magnetic_order": "ferromagnetic"}, "notes_on_the_results": {"notes": ["The bands touch, cross or nearly do, so any gap is under 0.05 eV.", "The band edges aren't followed once the gap has closed, so how far the bands overlap or have crossed is unknown.", "It is a half-metal in HSE06: the majority spin has a gap of 8.19 eV, with the Fermi level about 0.8 eV above the gap's lower edge.", "In r²SCAN it is a half-metal too."]}, "run_times": {"this_property": ["HSE06 single point with band energies (18 atoms, 4×4×4 k-mesh, bands at 5 k-points, spin-polarised): 41 s on 16 vCPUs (AMD EPYC)."]}}